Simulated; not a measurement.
{"formula": "Y3Fe", "space_group": "Cmcm", "property": "plasma frequency and Fermi velocity", "method": {"name": "r²SCAN", "program": "The DFT code and BoltzTraP2 26.3.1", "known_error": "In our tests on 28 metals, its plasma frequencies missed the measured ones by 13% in the median and were mostly too high, most of all in the magnets Fe and FeSn, at 1.7 and 2.6 times the measured."}, "notes": ["BoltzTraP2 interpolated the bands from 171 irreducible k-points. The sums over the Fermi surface are at 300 K, without spin–orbit coupling. The plasma frequency is Drude's, unscreened. All electrons are taken to have one mean free path λ, which isn't calculated. Correlations that make electrons heavier are left out.", "These are the figures of the magnetic order that is given, and can change much with that order.", "The remaining notes are on the crystal's structure and ground state.", "r²SCAN puts the magnetic metals Cr, Fe and Co too low in energy beside many of their compounds, so one that has been made can seem unstable, most of all where that element is among its competing phases.", "r²SCAN can give a metal moments that are too large, or that the real one lacks, and can choose the wrong order."], "structure": {"cell": {"a": 3.831, "b": 12.4, "c": 9.181}, "sites": [["Y", "4c", 0, 0.0696, 0.25], ["Y", "8f", 0, 0.3567, 0.0621], ["Fe", "4c", 0, 0.7415, 0.25]], "relaxed_in": "r²SCAN", "starting_structure": "a calculated one from the Alexandria database"}, "values": {"plasma_frequency_eV": 1.49, "rms_fermi_velocity_1e5_m_per_s": 1.84, "resistivity_times_mean_free_path_1e-16_ohm_m2": 43.9, "lowest_plasma_frequency_eV": 1.13, "highest_plasma_frequency_eV": 1.71, "resistivity_times_mean_free_path_along_best_axis_1e-16_ohm_m2": 33.7, "resistivity_times_mean_free_path_along_worst_axis_1e-16_ohm_m2": 70.5}, "ground_state": {"method": "r²SCAN", "program": "dft", "energy_above_hull_meV_per_atom": 103, "magnetic_order": "antiferromagnetic"}, "notes_on_the_results": {"notes": ["The plasma frequency is 1.71 eV along a, 1.57 along b and 1.13 along c, with a root mean square of 1.49. On their own k-mesh, these sums have 0.69 states per eV and atom at the Fermi level.", "The resistivity times λ is 33.7 × 10⁻¹⁶ Ω m² along a, 40.9 along b and 70.5 along c, with a harmonic mean of 43.9."]}, "run_times": {"this_property": ["r²SCAN single point with band energies, 3 runs (8 atoms, 432 k-points, spin-polarised): from 30 s (bands at 81 k-points) to 40 s (bands at 320 k-points) on 16 vCPUs (AMD EPYC), summing to 1.7 min.", "BoltzTraP2, band interpolation and Boltzmann transport, 2 runs (8 atoms, 12 bands): 3 s (81 irreducible k-points) and 3 s (171 irreducible k-points) on 4 vCPUs (AMD EPYC).", "Together these used 28 vCPU-minutes."]}}